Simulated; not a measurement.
{"formula": "AgBi2RhO6", "space_group": "R3", "property": "Seebeck coefficient against doping and temperature", "of": {"carriers": "holes"}, "method": {"name": "Boltzmann equation at a constant relaxation time, on r²SCAN's bands with spin–orbit coupling", "program": "The DFT code and BoltzTraP2 26.3.1", "known_error": "In our tests on 18 doped crystals with gaps under 1 eV in r²SCAN, it missed 76 measured coefficients by 24 μV/K in the median, and nine in ten by under 100."}, "notes": ["BoltzTraP2 interpolated the bands from 367 k-points that symmetry leaves distinct, and misses further points near the edges by about 1 meV.", "The undoped values hang on the gap, and the coefficient above all on the assumption that electrons and holes have the same relaxation time.", "Each mass is that of one parabolic band with as many holes and the same conductivity or Seebeck coefficient. Those are of the holes alone, and count the undoped crystal's own among them.", "The values without an axis are for grains of all orientations side by side.", "While one sign of carrier conducts, the coefficient depends on how the relaxation time changes with energy, and not on its length. The second set of values has scattering in proportion to the density of states, which in doped crystals missed measurements by more, nearly always falling short, and sometimes had the wrong sign.", "Doping only moves the Fermi level in the static crystal's bands, which is crude at 10²¹ per cm³. Phonon drag and polarons are left out, and whether the crystal can be so doped or so heated isn't calculated.", "The remaining notes are on the crystal's structure and ground state.", "r²SCAN puts Cu's and Ag's filled d levels too high, so such a compound's gap is typically 0.8 to 1.5 eV too narrow, and can close."], "caution": "Some of these results are doubtful; see the notes after them.", "structure": {"cell": {"a": 5.596, "c": 15.588}, "sites": [["Ag", "3a", 0, 0, 0], ["Bi", "3a", 0, 0, 0.2132], ["Bi", "3a", 0, 0, 0.7342], ["Rh", "3a", 0, 0, 0.5323], ["O", "9b", 0.0389, 0.3452, 0.1304], ["O", "9b", 0.0615, 0.6874, 0.2769]], "relaxed_in": "r²SCAN", "starting_structure": "a calculated one from the Alexandria database"}, "values": {"net_doping_per_cm3": [1e+18, 1e+19, 1e+20, 1e+21], "seebeck_coefficient_microvolt_per_K": {"300 K": [53, 431, 273, 112], "600 K": [-110, -80, 176, 166], "900 K": [-100, -95, -41, 156]}, "seebeck_coefficient_with_scattering_by_density_of_states_microvolt_per_K": {"300 K": [-217, 310, 200, 53], "600 K": [-203, -194, -17, 112], "900 K": [-155, -154, -138, 66]}, "seebeck_coefficient_by_axis_microvolt_per_K": {"a": {"300 K": [97, 432, 269, 109], "600 K": [-93, -61, 187, 164], "900 K": [-89, -84, -29, 158]}, "c": {"300 K": [-102, 426, 291, 126], "600 K": [-162, -137, 131, 174], "900 K": [-131, -128, -81, 149]}}, "conductivity_over_relaxation_time_1e18_per_ohm_m_s": {"300 K": [0.061, 0.19, 1.7, 14], "600 K": [1.6, 1.6, 1.8, 11], "900 K": [5.5, 5.4, 5.1, 9.6]}, "conductivity_over_relaxation_time_by_axis_1e18_per_ohm_m_s": {"a": {"300 K": [0.071, 0.23, 2.2, 17], "600 K": [1.8, 1.8, 2.2, 13], "900 K": [6.2, 6.1, 5.8, 11]}, "c": {"300 K": [0.041, 0.095, 0.89, 8.1], "600 K": [1.2, 1.1, 1.1, 6.7], "900 K": [4.1, 4.0, 3.6, 6.0]}}, "undoped_seebeck_coefficient_microvolt_per_K": {"300 K": -146, "600 K": -114, "900 K": -100}, "undoped_seebeck_coefficient_with_scattering_by_density_of_states_microvolt_per_K": {"300 K": -328, "600 K": -204, "900 K": -156}, "undoped_seebeck_coefficient_by_axis_microvolt_per_K": {"a": {"300 K": -105, "600 K": -96, "900 K": -90}, "c": {"300 K": -274, "600 K": -165, "900 K": -132}}, "undoped_conductivity_over_relaxation_time_1e18_per_ohm_m_s": {"300 K": 0.064, "600 K": 1.6, "900 K": 5.5}, "undoped_conductivity_over_relaxation_time_by_axis_1e18_per_ohm_m_s": {"a": {"300 K": 0.073, "600 K": 1.8, "900 K": 6.2}, "c": {"300 K": 0.047, "600 K": 1.2, "900 K": 4.1}}, "undoped_carriers_of_each_sign_per_cm3": {"300 K": 1.2e+18, "600 K": 3.9e+19, "900 K": 1.6e+20}, "fermi_level_below_the_valence_band_top_eV": {"300 K": [-0.12, -0.08, -0.01, 0.07], "600 K": [-0.15, -0.14, -0.09, 0.04], "900 K": [-0.16, -0.16, -0.14, -0.01]}, "conductivity_mass_in_electron_masses": {"300 K": [1.6, 1.6, 1.6, 2.0], "600 K": [2.2, 2.2, 2.2, 2.5], "900 K": [2.9, 2.9, 2.9, 3.2]}, "seebeck_mass_in_electron_masses": {"300 K": [3.7, 3.7, 3.8, 4.1], "600 K": [3.8, 3.8, 3.8, 3.6], "900 K": [3.3, 3.3, 3.3, 3.1]}, "highest_power_factor_over_relaxation_time_1e10_W_per_m_K2_s": {"300 K": 19, "600 K": 31, "900 K": 24}, "doping_at_that_power_factor_per_cm3": {"300 K": 6e+20, "600 K": 1e+21, "900 K": 1e+21}, "seebeck_coefficient_at_that_power_factor_microvolt_per_K": {"300 K": 147, "600 K": 169, "900 K": 156}, "gap_of_these_bands_eV": 0.24}, "ground_state": {"method": "r²SCAN", "program": "dft", "energy_above_hull_meV_per_atom": 61, "magnetic_order": "none"}, "notes_on_the_results": {"notes": ["The undoped crystal's own electrons and holes change the coefficient by 10 μV/K or more up to 10¹⁹ per cm³ at 300 K, up to 10²⁰ at 600 K and up to 10²¹ at 900 K, and the second set's often at heavier doping and lower temperature too. Those values, of which some even have their sign reversed, hang on the gap, and on giving electrons and holes the same relaxation time. r²SCAN usually makes a gap too narrow. HSE06 gives these bands a gap of 0.86 eV.", "The bands have a gap of 0.24 eV, against a gap of 0.29 eV without spin–orbit coupling.", "Within 0.3 eV of their top, the valence bands have maxima at a point near k = (0.48, −0.06, 0.79) (6 valleys, in one spin–orbit branch). Here k is in the reciprocal axes of the conventional cell. Valleys with a barrier of under 15 meV between them count as one. Where the coupling parts the spins, a valley that is named for a point may lie beside it.", "The highest power factor is sought among the dopings of 10¹⁷ to 10²¹ per cm³ that give the coefficient the carriers' own sign, and leave the Fermi level within 0.5 eV of the gap. At 900 K it is still rising at one of those limits."]}, "run_times": {"this_property": ["r²SCAN+SOC single point with band energies, 3 runs (10 atoms, 162 k-points): from 14 s (bands at 56 k-points) to 30 s (bands at 150 k-points) on 16 vCPUs (AMD EPYC), summing to 71 s.", "BoltzTraP2, band interpolation and Boltzmann transport (10 atoms, 10 bands, 367 irreducible k-points): 6 s on 4 vCPUs (Intel Xeon).", "BoltzTraP2, band interpolation and search for valleys (10 atoms, 10 bands, 367 irreducible k-points): 4 s on 4 vCPUs (Intel Xeon).", "Together these used 20 vCPU-minutes."]}}